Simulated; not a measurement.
{"formula": "K2NiCrSe4", "space_group": "Fddd", "property": "Bader charges", "method": {"name": "r²SCAN+rVV10, with Bader's analysis of the density", "program": "our DFT code", "known_error": "In our tests on over 100 crystals, our DFT code's and VASP's mean charges of an element differed by 0.01 e in the median, and by about 0.3 e at most, in perchlorates, where our DFT code's match a calculation with all the electrons."}, "notes": ["A Bader charge is not an oxidation state: in a salt it's usually smaller, and in an alloy it also counts how the atoms share the space.", "Our own script averages the atoms' charges, and gives any maximum of the density on a bond between two like atoms of a non-metal or metalloid to those atoms.", "Electrons between the atoms, as in an electride, count as an atom's unless the density has a maximum there.", "The remaining notes are on the crystal's structure and ground state.", "Without a U, r²SCAN+rVV10 can turn an insulating sulfide or selenide with moments into a metal, as r²SCAN did GaV₄S₈ in our tests, though most such metals had no gap in HSE06 either.", "r²SCAN+rVV10 can give a metal moments that are too large, or that the real one lacks, and can choose the wrong order."], "structure": {"origin_choice": 2, "cell": {"a": 5.497, "b": 12.892, "c": 23.324}, "sites": [["K", "16g", 0.125, 0.125, 0.4454], ["Ni", "8a", 0.125, 0.125, 0.125], ["Cr", "8b", 0.125, 0.125, 0.625], ["Se", "32h", 0.1188, 0.2731, 0.9315]], "relaxed_in": "r²SCAN+rVV10", "starting_structure": "a calculated one from the Alexandria database"}, "values": {"mean_charges_e": {"K": 0.82, "Ni": 0.41, "Cr": 1.11, "Se": -0.79}, "mean_basin_volumes_Å3": {"K": 21.3, "Ni": 13.7, "Cr": 11.4, "Se": 34.8}}, "ground_state": {"method": "r²SCAN+rVV10", "program": "our DFT code", "energy_above_hull_meV_per_atom": 99, "magnetic_order": "ferrimagnetic", "kind_of_order_is_decided_in_this_method": false}, "run_times": {"this_property": ["Our DFT code, r²SCAN+rVV10 single point with Bader charges (16 atoms, 320 k-points, spin-polarised): 3.9 min on 16 vCPUs (Intel Xeon)."]}}